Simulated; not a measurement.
{"formula": "Na3AlSe3", "space_group": "P2_1/c", "property": "orbital make-up of the electronic states", "method": {"name": "r²SCAN+rVV10, with Löwdin's projections of the states", "program": "our DFT code", "known_error": "In our tests on 61 crystals, our DFT code and VASP agreed within 0.05 eV on a centre and 1 point on a share nine times in ten, but another choice of orbitals often changes a share by 10 to 60% of itself, and typically moves a centre by 0.1 eV, or by 0.3 for an early metal's d and 0.7 for a metal's p."}, "notes": ["Our DFT code projects the states on free atoms' orbitals, made orthogonal by Löwdin's method, and our own script averages over energy, so counts and shares are approximate.", "A shell's centre is the mean energy of the middle 80% of its filled states, over all its element's atoms, and its marks are the means around their 10% and 90% points. Its count includes its share of the bonds, so a formally empty shell has one too.", "Energies are from the valence-band top, and states are counted down to −17 eV. A shell may have gaps between its marks, so its centre is a mean and needn't be a level. Weight in a distant band can pull a mark far out, and the centre too.", "The shares of the highest filled and the lowest empty state are means over any states that are degenerate with them. Those within 0.3 eV can differ, since a flatter band nearby can outweigh that state.", "These states are calculated without spin–orbit coupling, which would split Se 4p.", "The remaining notes are on the crystal's structure and ground state.", "The gap in r²SCAN+rVV10 is typically 20 to 30% too narrow, by our tests."], "caution": "Some of these results are doubtful; see the notes after them.", "values": {"filled_shells": {"Al 3p": {"electrons_per_atom": 1.8, "centre_eV": null, "lower_mark_eV": null, "upper_mark_eV": -1.7}, "Se 4p": {"electrons_per_atom": 5.0, "centre_eV": -1.37, "lower_mark_eV": -3.5, "upper_mark_eV": -0.2}}, "shares_within_0.3_eV_of_the_valence_band_top_percent": {"Se 4p": 98, "the rest": 2}, "shares_within_0.3_eV_of_the_conduction_band_bottom_percent": {"Se 4p": 7, "the rest": 93}, "shares_of_the_highest_filled_state_percent": {"Se 4p": 99, "the rest": 1}, "shares_of_the_lowest_empty_state_percent": {"Se 4p": 3, "the rest": 97}}, "structure": {"cell": {"a": 7.42, "b": 7.12, "c": 14.982, "beta": 119.03}, "sites": [["Na", "4e", 0.0611, 0.0267, 0.2843], ["Na", "4e", 0.2735, 0.5068, 0.6108], ["Na", "4e", 0.3102, 0.0071, 0.5985], ["Al", "4e", 0.3357, 0.6392, 0.4185], ["Se", "4e", 0.0469, 0.7457, 0.9255], ["Se", "4e", 0.3442, 0.7364, 0.2711], ["Se", "4e", 0.3489, 0.2037, 0.9283]], "relaxed_in": "r²SCAN+rVV10", "starting_structure": "a measured one from the Crystallography Open Database"}, "ground_state": {"method": "r²SCAN+rVV10", "program": "our DFT code", "energy_above_hull_meV_per_atom": 0, "magnetic_order": "none"}, "notes_on_the_results": {"notes": ["Part of Al 3p lies far down, among the s bands, which pull its lower mark down to −11.9 eV, and can pull its centre too, which comes out at −5.35 eV, so neither is given as a value.", "The rest of the states lies in shells that aren't named, such as most elements' outer s, or in no orbital, as between the atoms. At the conduction-band bottom it is so large that the named shells are a poor description. Most metals' empty p shells aren't projected on, so their neighbours' counts and shares take in part of that weight."]}, "run_times": {"this_property": ["Our DFT code, r²SCAN+rVV10 single point with density of states (28 atoms, 48 k-points, 320-point k-mesh for the density of states): 1.7 min on 16 vCPUs (AMD EPYC)."]}}